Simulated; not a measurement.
{"formula": "NdSF", "space_group": "P4/nmm", "property": "point defect", "of": {"defect": "S on F's site"}, "method": {"name": "DD-RSH-CAM supercell at one k-point, with the atoms held where r²SCAN left them after a search in PBEsol, and corrected for its size", "program": "VASP 6.6.1, with our DFT code for the band gap and the permittivities, and pydefect 0.10.1 for the correction"}, "notes": ["Charges from +1 to −1 were calculated, in a supercell of 48 atoms whose images lie 10.5 Å apart. There, at one mean-value k-point, away from Γ, VASP relaxed eight defect structures with PBEsol, and then, with r²SCAN, the best at each charge that the defect held. A relaxation stops, often at its first step in the second functional, once it is predicted to gain under 4 meV more in the first or 8 meV in the second, and that gain is counted. One that runs out of steps may have up to 50 meV left. The size correction (after Kumagai and Oba) uses a static permittivity of 13.6 to 15.6 by axis.", "Only the nearest neighbours are listed, so longer bonds may be left out.", "In our tests on seven alkali halides, DD-RSH-CAM's gap was within 0.45 eV of the measured one in five, and 0.8 and 1.3 eV too wide in the two fluorides. So this gap may be too wide, and levels may lie nearer one edge or both than is given.", "The remaining notes are on the crystal's structure and ground state.", "Nd is calculated as trivalent, with its 4f electrons held in the core, so their moment and levels are left out. Its PAW file is pslibrary's, regenerated with an added f projector that was set by agreement with VASP.", "The gap in r²SCAN is typically 20 to 30% too narrow, by our tests."], "values": {"host_band_gap_eV": 2.64, "stable_charges": [1, -1], "transition_levels": [{"charges": "+1/-1", "above_valence_band_eV": 1.36, "below_conduction_band_eV": 1.28}]}, "structure": {"origin_choice": 2, "cell": {"a": 3.946, "c": 6.935}, "sites": [["Nd", "2c", 0.25, 0.25, 0.2281], ["S", "2c", 0.25, 0.25, 0.6487], ["F", "2a", 0.75, 0.25, 0]], "relaxed_in": "r²SCAN", "starting_structure": "a measured one from the Crystallography Open Database"}, "ground_state": {"method": "r²SCAN", "program": "our DFT code", "energy_above_hull_meV_per_atom": 0, "magnetic_order_without_4f_moments": "none"}, "notes_on_the_results": {"notes": ["VASP then ran DD-RSH-CAM on four of the defect's structures and on the perfect cell, with the atoms held. Those are the states that were stable in r²SCAN or might become so, and the hybrid hasn't tested any other charge. The valence-band top is the perfect cell's highest level, moved by r²SCAN's step from its k-point to the true top, and the gap of 2.6 eV is DD-RSH-CAM's by our DFT code. The 4f electrons of Nd are held in the core, so any band edge, level or trapping that they would bring is left out. DD-RSH-CAM's share of exact exchange falls from 100% at short range to 19% at long range, which is the inverse of the crystal's electronic permittivity, and is half way between at 0.4 Å.", "As the Fermi level rises through the gap, the defect's charge goes from +1 to −1. (+1/−1) lies 1.36 eV above the valence-band top and 1.28 eV below the conduction-band bottom. It takes more than one electron at once (negative U), and there the charge 0 lies 0.42 eV higher.", "Counting from the valence-band top, the study from r²SCAN's energies, in HSE06's gap of 2.2 eV, has (+1/−1) at 0.93 eV. That puts (+1/−1) 1.22 eV below HSE06's conduction-band bottom.", "At a charge of −1, it has 4 Nd at 2.66 Å, 4 F at 2.93 Å and 4 S at 3.22 Å, where F had 4 Nd at 2.53 Å, 4 F at 2.79 Å and 4 S at 3.14 Å. At a charge of +1, it has 1 S at 2.11 Å, 3 Nd at 2.70 to 2.73 Å and 2 F at 2.72 Å, where F had 4 Nd at 2.53 Å and 4 F at 2.79 Å (of which 1 Nd is now 3.31 Å away and 2 F are now 3.24 Å away), and lies 0.7 Å off the site."], "on_the_method": {"known_error": "This sort of defect wasn't checked systematically, but donors' levels deeper than 0.1 eV were 0.4 eV from measured ones on average, and anion vacancies' 0.2 eV."}}, "run_times": {"this_property": ["Our DFT code, r²SCAN DFPT permittivity and Born charges with their ground state (6 atoms, 128 k-points, 128-point k-mesh for the field's response in a reduced basis, 1,008-point k-mesh for the sum of the electric susceptibility): 97 s on 4 vCPUs (AMD EPYC).", "Our DFT code, RPA@r²SCAN dielectric matrix at one q-point with its ground state (6 atoms, 4 k-points, 969 empty bands, 150 eV screening cutoff): 4 s on 16 vCPUs (AMD EPYC).", "Our DFT code, DD-RSH-CAM single point (6 atoms, 108 k-points): 30 s on 16 vCPUs (Intel Xeon).", "Our DFT code, DD-RSH-CAM's screened stand-in single point with band energies (6 atoms, 108 k-points, bands at 2 k-points): 18 s on 16 vCPUs (AMD EPYC).", "Our DFT code, r²SCAN single point (6 atoms, 96 k-points): 5 s on 4 vCPUs (Intel Xeon).", "Our DFT code, HSE06 single point with band energies (6 atoms, 108 k-points, bands at 2 k-points): 45 s on 16 vCPUs (Intel Xeon).", "Our DFT code, r²SCAN single point with band energies (6 atoms, 216 k-points, bands at 4 k-points): 6 s on 4 vCPUs (Intel Xeon).", "Our DFT code, r²SCAN DFPT Γ-point phonons, permittivity and Born charges with their ground state (6 atoms, 128 k-points, 128-point k-mesh for the field's response in a reduced basis, 1,008-point k-mesh for the sum of the electric susceptibility): 4.0 min on 4 vCPUs (Intel Xeon).", "pydefect, finite-size charge corrections, 15 runs: 1 to 3 s each on 4 vCPUs (AMD EPYC), summing to 32 s.", "Its runs, timed or not, include those on the perfect crystal, and the semilocal search for the defect's structures."]}}